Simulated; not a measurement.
{"title": "H* + H* → H₂(g), at the two atoms of one dimer (Si–H and Si–H) on Si(001)-2×1, with one Sn atom in the nearest like top site that isn't bonded to the site", "sort": "recombinative desorption", "process": "epitaxy on Si from the vapour, or its doping, pretreatment or contamination", "equation": "H* + H* → H₂(g)", "surface": "Si(001)-2×1, with one Sn atom in the nearest like top site that isn't bonded to the site: rows of dimers, eight to a cell. It is clean but for the reacting site. The site is the two atoms of one dimer (Si and Si), which each bear H. In the equation, * marks a group on the surface.", "series": [{"series": "recombinative desorption, as a guest atom changes (reaction: H* + H* → H₂(g); crystal: Si; face: (001)-2×1; cover of the other sites: none; at the two atoms of one dimer (Si–H and Si–H))", "what_changes": "a guest atom", "here": "with one Sn atom in the nearest like top site that isn't bonded to the site"}, {"series": "recombinative desorption, as the reaction changes (crystal: Si; face: (001)-2×1; cover of the other sites: none; site: the two atoms of one dimer; a guest atom: with one Sn atom in the nearest like top site that isn't bonded to the site)", "what_changes": "the reaction", "here": "H* + H* → H₂(g), at the two atoms of one dimer (Si–H and Si–H)"}, {"series": "recombinative desorption, as the cover of the other sites changes (reaction: H* + H* → H₂(g); crystal: Si; face: (001)-2×1; a guest atom: with one Sn atom in the nearest like top site that isn't bonded to the site; at the two atoms of one dimer (Si–H and Si–H))", "what_changes": "the cover of the other sites", "here": "none"}, {"series": "recombinative desorption, as the site changes (reaction: H* + H* → H₂(g); crystal: Si; face: (001)-2×1; cover of the other sites: none; a guest atom: with one Sn atom in the nearest like top site that isn't bonded to the site)", "what_changes": "the site", "here": "at the two atoms of one dimer (Si–H and Si–H)"}], "method": {"slab": "The slab has 7 atomic layers, and was built at the bulk's r²SCAN+rVV10 lattice constants. Its lowest two layers are held, as is the underside's ending of H. The top's reconstruction and cover were chosen, and weren't tested against others. For this record DFT relaxed all but the 64 held atoms of the slab's 146 (SnSi₁₁₁H₃₄), in a periodic cell of 15.37 by 15.37 Å at 90° (2.36 nm²) that is 25 Å high.", "dft": "Plane-wave PAW DFT in our DFT code, with a cutoff of 510 eV (around which the plane waves fade out), the single k-point (0.25, 0.25), Gaussian smearing of 0.02 eV and a dipole correction. Each gas is one molecule in a box, at the same cutoff. Structures were converged on r²SCAN+rVV10's own forces, to 0.03 eV/Å unless a doubt says otherwise, by our optimiser, in which a learned potential only chooses the next point. Each energy is then a single point with a search for lower electronic states, magnetic ones included. The values in HSE06-D3(BJ), rev-vdW-DF2 and RPBE are such single points on r²SCAN+rVV10's structures, and not those methods' own minima or saddles. RPBE has no dispersion term, so can put a state that dispersion binds, as it does a large adsorbed molecule, far too high.", "search": "Paths were searched with the potential PET-MAD (PET-MAD-S 1.6, learned from r²SCAN without spin), with D3(BJ) added. From 3 choices of reacting atoms it relaxed 98 poses with the bonds half made, tried to climb from 5 of them to saddles, and drove the bonds from 10 other starts, and found 15 paths, repeats included. 2 of the lowest paths were then tried in DFT. The record gives one that runs downhill from the gas if there is one, and otherwise the lowest, preferring those without side reactions. Each saddle has a negative curvature in DFT, and was followed down on both sides. A lower path, or another reaction altogether, may exist.", "zero_point_terms": "They are harmonic, from the vibrations of 8 atoms at and around the reacting bonds, with all the others held. Each is for r²SCAN+rVV10's own states, and needn't suit a method whose value is between others."}, "known_errors": ["This sort of step missed our check against measurements. Against 6 measured barriers to the desorption of H₂ from Si, Ge and diamond, and of HCl and HBr from Ge, with zero-point terms added and the lowest of our mechanisms for each, r²SCAN+rVV10 was off by 0.33 eV on average (15% of their mean size), and too high in 4. On the same structures the error was 0.34 eV (15%) in HSE06-D3(BJ), 0.43 eV (19%) in rev-vdW-DF2, 0.49 eV (21%) in RPBE. Of 8 differences over 0.3 eV between those cases, r²SCAN+rVV10 had the right sign in 8, and was off by 0.63 eV (39%) on average. Most of the references rest on desorption peaks with an assumed prefactor, and are uncertain by about 15%. The largest misses, on diamond, are each for one mechanism. ", "In 94 random steps of this kind, a second search with two to four times the tries found a path more than 0.1 eV lower, or one with no barrier, in 6, where barriers averaged 1.0 eV. Six slower ones hadn't ended, and neither search can find a mechanism that wasn't among its routes.", "On our structures, mostly of non-metals, VASP's single points repeated 133 of r²SCAN+rVV10's barriers to 0.008 eV on average (1% of their mean size), and 159 reaction energies to 0.012 eV (1%). A finer k-mesh moved such values by under 0.01 eV on average (under 1%), and by 0.17 eV at most.", "Energies are electronic ones, extrapolated to no smearing, with no zero-point, thermal or entropy terms and no spin–orbit coupling. They hold for this slab and coverage, and the slab's size wasn't varied for this case."], "reacting_bonds": {"site_and_mechanism": "the two groups join and leave", "bonds_to_form": ["H145–H146"], "bonds_to_break": ["Si11–H145", "Si12–H146"], "pairs_that_the_search_drew_together": ["Si11–H146"]}, "outcome": "One saddle was found on the path.", "values": [{"quantity": "barrier", "definition": "The energy of the saddle less that of the surface before the step.", "eV": {"r²SCAN+rVV10": 2.45, "HSE06-D3(BJ)": 2.41, "rev-vdW-DF2": 2.3, "RPBE": 2.31}, "agreement": "The slab's 3 methods with dispersion span 0.15 eV, or 6% of r²SCAN+rVV10's value.", "zero_point_term_to_add_eV": {"r²SCAN+rVV10": -0.1}}, {"quantity": "reverse barrier", "definition": "The energy of the saddle less that of the path's end.", "eV": {"r²SCAN+rVV10": 0.49, "HSE06-D3(BJ)": 0.53, "rev-vdW-DF2": 0.61, "RPBE": 0.68}, "agreement": "The slab's 3 methods with dispersion span 0.12 eV, or 24% of r²SCAN+rVV10's value.", "zero_point_term_to_add_eV": {"r²SCAN+rVV10": 0.01}}, {"quantity": "reaction energy", "definition": "The energy of the products apart less that of the surface before the step. It's negative where the step releases energy. The surface after is the lowest of 3 relaxed forms.", "eV": {"r²SCAN+rVV10": 2.03, "HSE06-D3(BJ)": 1.98, "rev-vdW-DF2": 1.77, "RPBE": 1.62}, "agreement": "The slab's 3 methods with dispersion agree on the sign, and span 0.26 eV, or 13% of r²SCAN+rVV10's value. RPBE, without dispersion, has the same sign as r²SCAN+rVV10.", "zero_point_term_to_add_eV": {"r²SCAN+rVV10": -0.16}}, {"quantity": "reaction energy before anything leaves", "definition": "The energy of the path's end less that of the surface before the step.", "eV": {"r²SCAN+rVV10": 1.97, "HSE06-D3(BJ)": 1.88, "rev-vdW-DF2": 1.7, "RPBE": 1.64}, "agreement": "The slab's 3 methods with dispersion agree on the sign, and span 0.27 eV, or 14% of r²SCAN+rVV10's value. RPBE, without dispersion, has the same sign as r²SCAN+rVV10.", "zero_point_term_to_add_eV": {"r²SCAN+rVV10": -0.12}}, {"quantity": "desorption energy of what leaves", "definition": "The energy of the products apart less that of the path's end. It includes the surface's relaxation afterwards, and no barrier to it was searched for.", "eV": {"r²SCAN+rVV10": 0.06, "HSE06-D3(BJ)": 0.1, "rev-vdW-DF2": 0.07, "RPBE": -0.02}, "agreement": "The slab's 3 methods with dispersion agree on the sign, and span 0.04 eV.", "zero_point_term_to_add_eV": {"r²SCAN+rVV10": -0.05}}], "rate_constants": {"about": "log₁₀ of rates in s⁻¹ over one saddle at one site, by harmonic transition-state theory. Each takes its method's energies, and r²SCAN+rVV10's quantum vibrations of the atoms that the zero-point terms cover, with those under 50 cm⁻¹ raised to that. The spread is that of the methods with dispersion. It isn't the whole error, since tunnelling, other paths, anharmonic motion and the other atoms' entropy are left out. None is given where a barrier is too low for the theory, or from a molecule that the method binds by under 3kT. They haven't been checked against measurements, and aren't rates of growth or etching.", "tables": [{"of": "From the surface before the step over the saddle.", "rates": [{"celsius": 400, "log10_per_second": {"r²SCAN+rVV10": -4.4, "HSE06-D3(BJ)": -4.1, "rev-vdW-DF2": -3.2, "RPBE": -3.3}, "spread_in_decades": 1.2}, {"celsius": 600, "log10_per_second": {"r²SCAN+rVV10": -0.3, "HSE06-D3(BJ)": 0.0, "rev-vdW-DF2": 0.6, "RPBE": 0.5}, "spread_in_decades": 0.9}, {"celsius": 800, "log10_per_second": {"r²SCAN+rVV10": 2.3, "HSE06-D3(BJ)": 2.5, "rev-vdW-DF2": 3.0, "RPBE": 3.0}, "spread_in_decades": 0.7}, {"celsius": 1000, "log10_per_second": {"r²SCAN+rVV10": 4.1, "HSE06-D3(BJ)": 4.3, "rev-vdW-DF2": 4.7, "RPBE": 4.7}, "spread_in_decades": 0.6}]}]}, "notes": ["HSE06-D3(BJ)'s values are less sure, since the program warned of the surface before the step, the saddle, the path's end and the surface after the step (dispersion reference change)."], "states": {"about": "All of these are r²SCAN+rVV10's, unless a key names another method. An atom's number is its place in the cell, and a bonded neighbour is any atom within about 1.3 times the sum of the covalent radii, which at a saddle can be a mere contact. Energies count from the surface before the step, with any arriving gas far away. An imaginary wavenumber is from DFT's curvature along a direction that the optimiser's model gave, so its size is a lower limit. Stiff vibrations are the harmonic ones above 1300 cm⁻¹, of the atoms around the reacting bonds alone. Bader's charges are left out where their basins were doubtful, and on a slab with covalent bonds between like atoms, where their signs can mislead. Löwdin's are on another scale, and are too positive by the electrons that their orbitals miss, as their mean shows. A slab's gap and edges are those of the whole thin slab at its k-points, surface states and underside included, so they aren't the material's own. Those points omit Γ, so they can overstate even the slab's gap, and serve only to compare states. Where a molecule has no bound empty level, its LUMO is a state of its box. The dipole is the whole cell's, and is positive where its positive end is on top.", "in_order": [{"state": "the surface before the step", "is": "a minimum", "energy_eV": 0.0, "lengths_Å": {"H145–H146": 3.47, "Si11–H145": 1.49, "Si12–H146": 1.49, "Si11–H146": 3.29}, "stiff_vibrations_per_cm": [2154, 2169], "bonded_neighbours_Å": {"Si11": "H145 1.49, Si23 2.35, Si27 2.35, Si12 2.40", "Si12": "H146 1.49, Si28 2.36, Si24 2.37, Si11 2.40", "H145": "Si11 1.49", "H146": "Si12 1.49"}, "loewdin_charges_e": {"Si11": 0.15, "Si12": 0.17, "H145": -0.04, "H146": -0.04, "mean of all atoms": 0.04}, "gap_eV": {"r²SCAN+rVV10": 0.65, "HSE06-D3(BJ)": 1.03}, "band_edges_from_the_vacuum_eV": {"r²SCAN+rVV10": {"highest_filled": -5.3, "lowest_empty": -4.64}, "HSE06-D3(BJ)": {"highest_filled": -5.46, "lowest_empty": -4.43}}, "dipole_e_Å": -0.22}, {"state": "the path's start", "is": "a minimum", "energy_eV": 0.0, "lengths_Å": {"H145–H146": 3.46, "Si11–H145": 1.49, "Si12–H146": 1.49, "Si11–H146": 3.28}}, {"state": "the saddle", "is": "a saddle", "energy_eV": 2.45, "lengths_Å": {"H145–H146": 0.99, "Si11–H145": 1.67, "Si12–H146": 2.02, "Si11–H146": 1.74}, "angles_deg": {"Si11–H145–H146": 77, "Si12–H146–H145": 150}, "imaginary_wavenumber_per_cm": 907, "stiff_vibrations_per_cm": [1405, 1800], "bonded_neighbours_Å": {"Si11": "H145 1.67, H146 1.74, Si23 2.33, Si27 2.34, Si12 2.45", "Si12": "Si28 2.38, Si24 2.39, Si11 2.45", "H145": "H146 0.99, Si11 1.67", "H146": "H145 0.99, Si11 1.74"}, "loewdin_charges_e": {"Si11": 0.25, "Si12": -0.18, "H145": 0.05, "H146": 0.15, "mean of all atoms": 0.04}, "gap_eV": {"r²SCAN+rVV10": 0.64, "HSE06-D3(BJ)": 1.02}, "dipole_e_Å": -0.19}, {"state": "the path's end", "is": "a minimum", "energy_eV": 1.97, "lengths_Å": {"H145–H146": 0.74, "Si11–H145": 3.15, "Si12–H146": 4.03, "Si11–H146": 3.08}, "stiff_vibrations_per_cm": [4370], "bonded_neighbours_Å": {"Si11": "Si23 2.31, Si27 2.31, Si12 2.35", "Si12": "Si11 2.35, Si28 2.39, Si24 2.39", "H145": "H146 0.74", "H146": "H145 0.74"}, "loewdin_charges_e": {"Si11": 0.25, "Si12": -0.14, "H145": 0.04, "H146": 0.04, "mean of all atoms": 0.04}, "gap_eV": {"r²SCAN+rVV10": 0.61, "HSE06-D3(BJ)": 0.99}, "dipole_e_Å": -0.24}, {"state": "the surface after the step", "is": "a minimum", "bonded_neighbours_Å": {"Si11": "Si23 2.31, Si27 2.31, Si12 2.34", "Si12": "Si11 2.34, Si28 2.38, Si24 2.39"}, "loewdin_charges_e": {"Si11": 0.24, "Si12": -0.13, "mean of all atoms": 0.04}, "gap_eV": {"r²SCAN+rVV10": 0.61, "HSE06-D3(BJ)": 0.98}, "band_edges_from_the_vacuum_eV": {"r²SCAN+rVV10": {"highest_filled": -5.31, "lowest_empty": -4.7}, "HSE06-D3(BJ)": {"highest_filled": -5.47, "lowest_empty": -4.48}}, "dipole_e_Å": -0.27}, {"state": "the leaving gas", "is": "a molecule of H₂", "lengths_Å": {"H145–H146": 0.74}, "stiff_vibrations_per_cm": [4429], "bonded_neighbours_Å": {"H145": "H146 0.74", "H146": "H145 0.74"}, "loewdin_charges_e": {"H145": 0.04, "H146": 0.04, "mean of all atoms": 0.04}, "homo_lumo_gap_eV": {"r²SCAN+rVV10": 10.91, "HSE06-D3(BJ)": 11.49}}]}, "structures": {"about": "Positions in Å of the reacting groups and the atoms that hold them, with the vacuum along +z. The slab is periodic in its plane, so two bonded atoms may be printed a cell apart. The minima and saddles are r²SCAN+rVV10's.", "the path's start": "Si11 8.34 7.70 14.96; Si12 10.74 7.68 14.99; Si23 7.77 5.74 13.81; Si24 11.45 5.79 13.75; Si27 7.80 9.67 13.79; Si28 11.42 9.58 13.75; H145 7.85 7.70 16.37; H146 11.31 7.69 16.37", "the saddle": "Si11 8.50 7.70 14.63; Si12 10.88 7.69 15.19; Si23 7.77 5.66 13.79; Si24 11.44 5.84 13.79; Si27 7.80 9.76 13.76; Si28 11.41 9.53 13.79; H145 8.16 7.71 16.27; H146 9.15 7.70 16.24", "the path's end": "Si11 8.67 7.72 14.50; Si12 10.89 7.68 15.24; Si23 7.76 5.71 13.81; Si24 11.46 5.86 13.80; Si27 7.78 9.74 13.80; Si28 11.42 9.51 13.80; H145 6.77 7.72 17.00; H146 7.44 7.77 17.32"}, "run_times": ["relaxations with the learned potential PET-MAD and D3(BJ) (146 atoms): 77 s on 8 vCPUs (AMD EPYC).", "r²SCAN+rVV10 relaxation in our DFT code, with the learned potential PET-MAD choosing the steps, 6 runs (144 to 146 atoms): 56 to 166 s each on 16 vCPUs (AMD EPYC, Intel Xeon).", "r²SCAN+rVV10 single point in our DFT code, with a search for lower electronic states, 10 runs (144 to 146 atoms): 185 to 377 s each on 16 vCPUs (AMD EPYC, Intel Xeon).", "search for the step's paths with the learned potential PET-MAD and D3(BJ) (146 atoms): 720 s on 16 vCPUs (AMD EPYC).", "r²SCAN+rVV10 search for saddles and their ends in our DFT code, with the learned potential PET-MAD choosing the steps (146 atoms): 1,841 s on 16 vCPUs (AMD EPYC).", "r²SCAN+rVV10 relaxation of a molecule in our DFT code, with the learned potential PET-MAD choosing the steps (2 atoms): 37 s on 8 vCPUs (Intel Xeon).", "r²SCAN+rVV10 single point of a molecule in our DFT code, with a search for lower electronic states (2 atoms): 31 s on 8 vCPUs (Intel Xeon).", "rev-vdW-DF2 single point of a molecule in our DFT code, with a search for lower electronic states (2 atoms): 14 s on 8 vCPUs (AMD EPYC).", "RPBE single point of a molecule in our DFT code, with a search for lower electronic states (2 atoms): 9 s on 8 vCPUs (AMD EPYC).", "HSE06-D3(BJ) single point of a molecule in our DFT code, with a search for lower electronic states (2 atoms): 16 s on 8 vCPUs (AMD EPYC).", "rev-vdW-DF2 single point in our DFT code, with a search for lower electronic states (146 atoms): 123 s on 16 vCPUs (AMD EPYC).", "RPBE single point in our DFT code, with a search for lower electronic states (146 atoms): 64 s on 16 vCPUs (AMD EPYC).", "HSE06-D3(BJ) single point in our DFT code, with a search for lower electronic states (146 atoms): 25 s on one H200.", "rev-vdW-DF2 single points on 3 structures in our DFT code, with a search for lower electronic states (146 atoms): 363 s on 16 vCPUs (AMD EPYC).", "RPBE single points on 3 structures in our DFT code, with a search for lower electronic states (146 atoms): 201 s on 16 vCPUs (AMD EPYC).", "HSE06-D3(BJ) single points on 3 structures in our DFT code, with a search for lower electronic states (146 atoms): 63 s on one H200.", "r²SCAN+rVV10 force constants by finite differences in our DFT code, 4 runs (144 to 146 atoms): 527 to 714 s each on 16 vCPUs (AMD EPYC).", "r²SCAN+rVV10 force constants by finite differences in our DFT code (2 atoms): 37 s on 8 vCPUs (AMD EPYC)."]}